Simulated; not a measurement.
{"formula": "SrSeO4", "space_group": "P2_1/c", "property": "relaxed structure and ground state", "method": {"name": "vdW-DF2", "program": "VASP 6.6.1", "in_general": "The crystal is relaxed with density functional theory in VASP, a plane-wave PAW code, using vdW-DF2, a nonlocal van der Waals functional, with spin. DFT starts from a learned potential's guess (PET-MAD or PET-OMat) where that lies near the starting structure, and from the starting structure too where the guess goes far. A few collinear magnetic orders are tried wherever a moment survives, and the relaxation keeps the starting symmetry unless such an order lowers it. All this is at 0 K, for perfectly ordered crystals, without zero-point energy, spin–orbit coupling or a Hubbard U. VASP gives the energies, forces and stresses, and our own optimiser moves the atoms and the cell, with the stress corrected for the finite cutoff."}, "values": {"volume_Å3_per_atom": 15.63, "density_g_per_cm3": 4.08, "formation_energy_eV_per_atom": -1.808, "band_gap_eV": 3.07, "least_direct_gap_eV": 3.07, "magnetic_order": "none"}, "structure": {"cell": {"a": 7.058, "b": 7.519, "c": 8.862, "beta": 127.07}, "sites": [["Sr", "4e", 0.1801, 0.1554, 0.2788], ["Se", "4e", 0.3093, 0.6635, 0.1953], ["O", "4e", 0.1155, 0.6616, 0.6134], ["O", "4e", 0.1879, 0.5039, 0.2486], ["O", "4e", 0.3324, 0.6075, 0.0211], ["O", "4e", 0.4074, 0.2131, 0.121]], "relaxed_in": "vdW-DF2", "starting_structure": "a measured one from the Crystallography Open Database", "before_relaxation": {"space_group": "P2_1/c", "cell": {"a": 6.874, "b": 7.34, "c": 8.656, "beta": 127.08}, "sites": [["Sr", "4e", 0.1779, 0.1577, 0.2792], ["Se", "4e", 0.3078, 0.6651, 0.1936], ["O", "4e", 0.1158, 0.6625, 0.6154], ["O", "4e", 0.1932, 0.5052, 0.2484], ["O", "4e", 0.3257, 0.6094, 0.0192], ["O", "4e", 0.412, 0.2167, 0.1248]]}}, "measured": ["Measured at an unlisted temperature: a = 6.874 Å, b = 7.340 Å, c = 8.656 Å and β = 127.08° (Effenberger and Pertlik, Zeitschrift für Kristallographie, 1986; COD 9014342). The relaxed volume is 7.7% larger. In the measured cell, the relaxed fractional coordinates put every atom within 0.05 Å of its measured place."], "notes_on_the_results": {"notes": ["Relaxed SrSeO₄: space group P2_1/c, 24 atoms in the primitive cell, 15.63 Å³ per atom, 4.08 g/cm³", "Neighbours: Sr has 9 O at 2.62 to 3.09 Å [1 more O at 3.43 Å]. Se has 4 O (1 at 1.69, 2 at 1.70 and 1 at 1.71 Å) [SeO₄ tetrahedron, angles 103 to 115°]. O1 has 1 Se at 1.71 Å and 3 Sr (1 at 2.69, 1 at 2.77 and 1 at 3.09 Å). O2 has 1 Se at 1.70 Å and 2 Sr at 2.64 and 2.71 Å. O3 has 1 Se at 1.70 Å and 2 Sr at 2.63 and 2.79 Å. O4 has 1 Se at 1.69 Å and 2 Sr at 2.62 and 2.72 Å.", "Formation energy: −1.808 eV per atom, from fcc Sr (space group Fm-3m), trigonal Se (space group P3_121) and O₂ molecules.", "Magnetism: no moments survive from a start with parallel spins.", "Band gap (vdW-DF2): 3.07 eV, direct, at Γ."]}, "run_times": {"this_calculation": ["The learned potential PET-MAD, first guess at the structure, which DFT may not use (24 atoms): 9 s on 4 vCPUs (Intel Xeon).", "VASP, vdW-DF2 single point, 2 runs (24 atoms): 1.8 min (18 k-points, spin-polarised, light settings) and 2.9 min (60 k-points) on 32 vCPUs.", "The learned potential PET-OMat, finite-difference Hessian to precondition DFT's relaxation (24 atoms): 15 s on 4 vCPUs (AMD EPYC).", "VASP, vdW-DF2 relaxation (24 atoms, 18 k-points, 5 steps): 4.5 min on 32 vCPUs (AMD EPYC).", "VASP, vdW-DF2 single point with band energies (24 atoms, 30 k-points, bands at 92 k-points): 4.1 min on 32 vCPUs (Intel Xeon).", "Together these used 7.1 vCPU-hours."]}}